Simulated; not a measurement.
{"formula": "C6H6KLiO7", "space_group": "P-1", "property": "Bader charges", "method": {"name": "r²SCAN+rVV10, with Bader's analysis of the density", "program": "our DFT code", "known_error": "In our tests on over 100 crystals, our DFT code's and VASP's mean charges of an element differed by 0.01 e in the median, and by about 0.3 e at most, in perchlorates, where our DFT code's match a calculation with all the electrons."}, "notes": ["Sites are numbered by element in the order of the structure's list, and are given only where an element's atoms differ by 0.05 e or more.", "A Bader charge is not an oxidation state: in a salt it's usually smaller, and in an alloy it also counts how the atoms share the space.", "Our own script averages the atoms' charges, and gives any maximum of the density on a bond between two like atoms of a non-metal or metalloid to those atoms.", "The remaining notes are on the crystal's structure and ground state.", "The gap in r²SCAN+rVV10 is typically 20 to 30% too narrow, by our tests."], "values": {"mean_charges_e": {"K": 0.89, "Li": 0.9, "H": 0.25, "C": 0.95, "O": -1.29}, "charges_of_unlike_sites_e": {"H1": 0.6, "H2": 0.66, "H3": 0.06, "H4": 0.09, "H5": 0.05, "H6": 0.06, "C1": 1.72, "C2": -0.02, "C3": 0.54, "C4": 1.67, "C5": 1.78, "C6": -0.01, "O1": -1.32, "O2": -1.3, "O3": -1.17, "O4": -1.33, "O5": -1.25, "O6": -1.29, "O7": -1.34}, "mean_basin_volumes_Å3": {"K": 18.9, "Li": 3.0, "H": 4.5, "C": 5.9, "O": 16.1}}, "structure": {"cell": {"a": 6.185, "b": 6.2, "c": 10.762, "alpha": 93.02, "beta": 103.65, "gamma": 98.66}, "sites": [["K", "2i", 0.2119, 0.295, 0.512], ["Li", "2i", 0.2675, 0.7979, 0.3712], ["H", "2i", 0.1387, 0.4776, 0.8074], ["H", "2i", 0.1667, 0.6949, 0.1306], ["H", "2i", 0.1806, 0.8361, 0.9277], ["H", "2i", 0.3324, 0.1531, 0.1303], ["H", "2i", 0.3902, 0.0366, 0.9007], ["H", "2i", 0.5135, 0.6645, 0.9487], ["C", "2i", 0.0686, 0.0526, 0.7903], ["C", "2i", 0.242, 0.9171, 0.8516], ["C", "2i", 0.3173, 0.7473, 0.7693], ["C", "2i", 0.3606, 0.4821, 0.1952], ["C", "2i", 0.359, 0.8417, 0.6462], ["C", "2i", 0.4613, 0.3006, 0.1457], ["O", "2i", 0.0174, 0.9672, 0.3282], ["O", "2i", 0.0259, 0.1897, 0.8695], ["O", "2i", 0.155, 0.5523, 0.7321], ["O", "2i", 0.264, 0.7349, 0.5399], ["O", "2i", 0.27, 0.5951, 0.1031], ["O", "2i", 0.355, 0.5166, 0.3079], ["O", "2i", 0.488, 0.0225, 0.6625]], "relaxed_in": "r²SCAN+rVV10", "starting_structure": "one from the Crystallography Open Database, whose cell is measured, but whose atoms' places may be assumed or poorly refined"}, "ground_state": {"method": "r²SCAN+rVV10", "program": "our DFT code", "energy_above_hull_meV_per_atom": 120, "magnetic_order": "none"}, "run_times": {"this_property": ["Our DFT code, r²SCAN+rVV10 single point with Bader charges (42 atoms, 108 k-points): 28 s on 16 vCPUs (AMD EPYC)."]}}